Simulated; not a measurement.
{"formula": "La2In3Si2", "space_group": "C2/m", "property": "electric field gradients and quadrupole couplings", "method": {"name": "r²SCAN", "program": "dft", "known_error": "In our tests on 74 crystals, 83 quadrupole couplings of various elements lay typically 10% from the measured ones, and within 25% four times in five, though small ones can be far off."}, "notes": ["The gradients are for atoms at rest. Vzz is the tensor's principal value of largest size. A coupling is the size of eQVzz/h, for the isotope's tabulated quadrupole moment Q (Stone, IAEA, INDC(NDS)-0833, 2021). A site's number counts its element's sites in the structure's order.", "Spin–orbit coupling is left out, which can move the gradients at and beside In. In our tests it moved some heavy elements' by next to nothing, and Bi's in Bi₂Se₃ by over half."], "caution": "Some of these results are doubtful; see the notes after them.", "structure": {"cell": {"a": 11.145, "b": 4.447, "c": 7.168, "beta": 101.26}, "sites": [["La", "4i", 0.3771, 0, 0.6713], ["In", "2a", 0, 0, 0], ["In", "4i", 0.3086, 0, 0.1454], ["Si", "4i", 0.0869, 0, 0.6213]], "relaxed_in": "r²SCAN", "starting_structure": "a guess, made by putting other elements into a known structure and scaling its cell"}, "values": {"sites": {"La": {"Vzz_1e21_V_per_m2": 3.8, "asymmetry": 0.16, "isotope": "139La", "quadrupole_coupling_size_MHz": 18.9, "highest_NQR_line_MHz": 4.04}, "In1": {"Vzz_1e21_V_per_m2": 10.2, "asymmetry": 0.38, "Vzz_axis": "at 49° to its shortest bond (to Si)", "isotope": "115In", "quadrupole_coupling_size_MHz": 190, "highest_NQR_line_MHz": 31.2}, "In2": {"Vzz_1e21_V_per_m2": -6.86, "asymmetry": 0.38, "Vzz_axis": "at 84° to its shortest bond (to Si)", "isotope": "115In", "quadrupole_coupling_size_MHz": 128, "highest_NQR_line_MHz": 21.1}, "Si": {"Vzz_1e21_V_per_m2": -1.81, "asymmetry": 0.93}}}, "ground_state": {"method": "r²SCAN", "program": "dft", "energy_above_hull_meV_per_atom": 60, "magnetic_order": "none"}, "notes_on_the_results": {"notes": ["By Löwdin's projections, In1's p orbital along the axis of Vzz holds 0.51 electrons, and the two across it 0.66 each on average; In2's p orbital along the axis of Vzz holds 0.75 electrons, and the two across it 0.62 each on average. These counts move charge from anions to cations, so they compare only between sites with like neighbours, and to about 0.03 electron. In our tests an imbalance of under 0.2 electron followed the gradient poorly.", "At La and Si, a coarser mesh of k-points may change the gradient by up to a quarter, or by 0.04 × 10²¹ V/m² where it is small.", "Where the asymmetry is near 1, Vzz's sign and axis say little."]}, "run_times": {"this_property": ["r²SCAN single point with electric field gradients, 2 runs (7 atoms): 16 s (1,296 k-points) and 25 s (2,400 k-points) on 16 vCPUs (AMD EPYC).", "r²SCAN single point (7 atoms, 576 k-points): 11 s on 16 vCPUs (AMD EPYC).", "Together these used 14 vCPU-minutes."]}}